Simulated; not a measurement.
{"formula": "VNi3", "space_group": "I4/mmm", "property": "surface energy and work function", "of": {"face": "(0 0 1)", "terminations": ["2 Ni, with VNi at 1.78 Å beneath it as cut", "VNi, with 2 Ni at 1.78 Å beneath it as cut"]}, "method": {"name": "r²SCAN on a slab", "program": "dft", "known_error": "In our r²SCAN tests, work functions were 0.2 eV too low on average and up to 0.7 (37 faces of 16 crystals), and five elements' mean surface energies within 21% of measurement; compounds' are untested."}, "notes": ["The slab has no spin, so any moment that Ni would take up at the face is left out.", "The surface stress is rough: in our test on one face of a metal, it went from 0.8 to 1.9 N/m with the mesh and the thickness.", "The cut breaks 32.8 Ni–Ni (2.49 Å) and 32.8 V–Ni (2.49 Å) bonds per nm², for the two new faces together.", "The slab's two sides differ, so its energy and stress are their means, and any pair of numbers is in the order of the terminations.", "The slab is bare and stoichiometric. A learned potential (PET-OMat) chose its cut and starting positions, from which r²SCAN relaxed it, with its middle held. A reconstruction may have been missed, and no other thickness was tried."], "values": {"mean_surface_energy_J_per_m2": 2.88, "work_function_eV": [4.51, 4.73], "mean_tensile_surface_stress_averaged_over_directions_N_per_m": 2.5, "outer_atoms_move_out_from_slab_middle_A": [{"Ni": -0.11}, {"V": 0.02, "Ni": -0.07}]}, "structure": {"cell": {"a": 3.49, "c": 7.131}, "sites": [["V", "2a", 0, 0, 0], ["Ni", "2b", 0, 0, 0.5], ["Ni", "4d", 0, 0.5, 0.25]], "relaxed_in": "r²SCAN", "starting_structure": "a measured one from the Crystallography Open Database", "slab": {"atoms": 16, "thickness_A": 14.3, "surface_cell": {"a": 3.49, "b": 3.49, "gamma": 90.0}}}, "ground_state": {"method": "r²SCAN", "program": "dft", "energy_above_hull_meV_per_atom": 0, "magnetic_order": "none"}, "run_times": {"this_property": ["The learned potential PET-OMat, first guess at the structure, which DFT may not use (4 atoms): 12 s on 4 vCPUs (AMD EPYC).", "The learned potential PET-OMat, screening and relaxations of candidate slabs, 3 runs (at most 112 atoms): from 23 s (1 face) to 82 s (13 faces) on 16 vCPUs (AMD EPYC), summing to 2.3 min.", "r²SCAN relaxation in a fixed cell, 4 runs (cell with vacuum, 4 steps): from 37 s (16 atoms, 121 k-points) to 7.1 min (40 atoms, 55 k-points) on 16 vCPUs, summing to 11 min.", "r²SCAN single point, 3 runs (cell with vacuum): from 50 s (20 atoms, 256 k-points) to 88 s (40 atoms, 112 k-points) on 16 vCPUs (AMD EPYC), summing to 3.7 min.", "r²SCAN single point, 5 runs: from 39 s (4 atoms, 4,864 k-points) to 3.0 min (16 atoms, 256 k-points, cell with vacuum) on 4 vCPUs, summing to 11 min.", "Together these used 5.1 vCPU-hours.", "These runs were for 4 cuts of its faces together."]}}